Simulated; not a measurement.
{"formula": "TiFeGa2", "space_group": "P4/mmm", "property": "orbital make-up of the electronic states", "method": {"name": "r²SCAN, with Löwdin's projections of the states", "program": "our DFT code", "known_error": "In our tests on 61 crystals, our DFT code and VASP agreed within 0.05 eV on a centre and 1 point on a share nine times in ten, but another choice of orbitals often changes a share by 10 to 60% of itself, and typically moves a centre by 0.1 eV, or by 0.3 for an early metal's d and 0.7 for a metal's p."}, "notes": ["Our DFT code projects the states on free atoms' orbitals, made orthogonal by Löwdin's method, and our own script averages over energy, so counts and shares are approximate.", "A shell's centre is the mean energy of the middle 80% of its filled states, over all its element's atoms, and its marks are the means around their 10% and 90% points. Its count includes its share of the bonds, so a formally empty shell has one too.", "Energies are from the Fermi level, and states are counted down to −12 eV, or −17 for Ti 3d, Ga 4s and Ga 4p. A shell may have gaps between its marks, so its centre is a mean and needn't be a level. Weight in a distant band can pull a mark far out, and the centre too.", "Densities of states are of both spins, and are converged to about 5%, except beside narrow peaks and in dips. Those at the Fermi level are averaged over about 0.1 eV, so beside a steep edge they take in its tail.", "The rest of the states lies in shells that aren't named, such as most elements' outer s, or in no orbital, as between the atoms. Most metals' empty p shells aren't projected on, so their neighbours' counts and shares take in part of that weight.", "The remaining notes are on the crystal's structure and ground state.", "r²SCAN puts the magnetic metals Cr, Fe and Co too low in energy beside many of their compounds, so one that has been made can seem unstable, most of all where that element is among its competing phases.", "r²SCAN can give a metal moments that are too large, or that the real one lacks, and can choose the wrong order."], "values": {"filled_shells": {"Ti 3d": {"electrons_per_atom": 3.0, "centre_eV": -1.63, "lower_mark_eV": -4.9, "upper_mark_eV": -0.2}, "Fe 3d": {"electrons_per_atom": 6.7, "centre_eV": -2.43, "lower_mark_eV": -4.0, "upper_mark_eV": -0.6}, "Ga 4s": {"electrons_per_atom": 1.1, "centre_eV": -6.88, "lower_mark_eV": -9.9, "upper_mark_eV": -2.6}, "Ga 4p": {"electrons_per_atom": 2.4, "centre_eV": -3.51, "lower_mark_eV": -8.1, "upper_mark_eV": -0.8}}, "states_at_the_fermi_level_per_eV_per_atom": 0.27, "mean_states_per_eV_per_atom_in_ranges_from_the_fermi_level": {"−1.5 to 0 eV": 0.8, "−0.3 to 0 eV": 0.77, "0 to 0.3 eV": 0.24, "0 to 1.5 eV": 0.47}, "shares_at_the_fermi_level_percent": {"Ti 3d": 46, "Fe 3d": 31, "Ga 4p": 17, "Ga 4s": 1, "the rest": 5}, "states_at_the_fermi_level_per_eV_per_atom_of_its_element": {"Ti 3d": 0.5, "Fe 3d": 0.34, "Ga 4s": 0.008, "Ga 4p": 0.092}}, "structure": {"cell": {"a": 3.843, "c": 3.885}, "sites": [["Ti", "1a", 0, 0, 0], ["Fe", "1c", 0.5, 0.5, 0], ["Ga", "2e", 0, 0.5, 0.5]], "relaxed_in": "r²SCAN", "starting_structure": "a calculated one from the Alexandria database"}, "ground_state": {"method": "r²SCAN", "program": "our DFT code", "energy_above_hull_meV_per_atom": 15, "magnetic_order": "antiferromagnetic"}, "notes_on_the_results": {"notes": ["Within 1.5 eV of the Fermi level the density of states, per eV and atom and averaged over about 0.1 eV, is highest (0.98) at −1.15 eV. Within 1.5 eV of the Fermi level it is lowest (0.18) at +0.10 eV."]}, "run_times": {"this_property": ["Our DFT code, r²SCAN single point with density of states (8 atoms, 9×9×9 k-mesh, 17×17×17 k-mesh for the density of states, spin-polarised): 23 s on 16 vCPUs (AMD EPYC)."]}}